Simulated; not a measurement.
{"material": "amorphous Zr₅₁Ti₂₈La₂₁ oxide", "family": "optical oxide films and glasses", "design": {"base": "Zr", "second": "Ti", "second_percent": 28, "third": "La", "third_percent": 21, "fourth": null, "fourth_percent": 0}, "nominal_atomic_percent": {"La": 7.25, "O": 65.46, "Ti": 9.67, "Zr": 17.62}, "method": "The learned potential PET-MAD-S 1.6 cooled 6 melts of about 100 atoms (starting temperature 3400 to 4300 K) at 75 to 96 K/ps, with its pressure corrected to DFT's, to 45% of their starting temperature, and then to 300 K in a few ps. r²SCAN+rVV10 then relaxed each glass's atoms and volume at 0 K. Springs kept the hot anions from pairing. So fast a quench leaves more disorder than a real glass has, and the composition may really crystallise or unmix. VASP then calculated the cells in r²SCAN+rVV10 at one k-point, without spin. A cell counts as relaxed if no force is over 0.15 eV/Å. A learned potential proposes how the ions follow a strain or a field, and directions in which it slides are pinned. That can leave one cell's modulus a fifth too high. The moduli are Voigt's averages, an upper bound. Neighbours are counted within 1.32 times the cation's usual distance to its three nearest anions, and their means are over the cations. The mean bond length averages each kind of bond's median. The formation energy is from the elements' crystals and molecules, whose runs had their own cutoff and k-meshes, with no correction. The electrons' responses are plain r²SCAN's. The spectrum is of independent electrons on a finer mesh, with the empty bands raised by HSE06's shift. Tauc's line is fitted where α is 30,000 to 200,000 per cm, and no gap is given where it ends well below the cells' lowest transitions. The index is at 633 nm, from ε∞ in a finite field, with that spectrum's dispersion.", "check_against_measurements": {"summary": "Against measurements on dense films and bulk glasses of oxides and oxynitrides, this method's mean error, and its root-mean-square error in a change, were: density 1% low and 5% (45 cases); Young's modulus 18% low and 21% (29 cases); index 1% high and 3% (34 cases); dielectric constant κ 3% low and 37% (76 cases); Tauc gap 13% low and 23% (31 cases, and 1 with no value). Over amorphous materials of all sorts, they were 1% high and 2% for 50 bond lengths, and 1% high and 13% for 53 coordination numbers. No formation energy or thermal conductivity was compared.", "properties": {"density": {"bar": "met", "least_change_taken_as_resolved": "12%"}, "Young's modulus": {"bar": "missed, with an error in a change of 21% (23% among films), against a bar of 11% and 64% for predicting no change", "least_change_taken_as_resolved": "26%"}, "refractive index": {"bar": "missed, with an error in a change of 4.1% among films, against a bar of 3.5% and 19% for predicting no change", "least_change_taken_as_resolved": "7%"}, "dielectric constant κ": {"bar": "missed, with an error in a change of 37% (45% among films), against a bar of 15% and 90% for predicting no change", "least_change_taken_as_resolved": "57%"}, "Tauc gap": {"bar": "missed, with an error in a change of 23%, against a bar of 9% and 39% for predicting no change", "least_change_taken_as_resolved": "26%"}, "mean bond length": {"bar": "missed, with an error in a change of 2.7% among films, against a bar of 2% and 22% for predicting no change", "least_change_taken_as_resolved": "4%"}, "mean coordination number": {"bar": "missed, with an error in a change of 13% (15% among films), against a bar of 10% and 69% for predicting no change", "least_change_taken_as_resolved": "17%"}}}, "known_limit": "In the comparison with measurements, five of nine films with much La or Zr had a calculated κ of 1.6 to 1.8 times the measured one, though two of LaLuO₃ had a third too little. So a rise in κ that comes from adding either may not be real.", "density_g_per_cm3": {"mean": 5.302, "standard_error": 0.074, "cells": 6}, "youngs_modulus_gpa": {"mean": 121.754, "standard_error": 5.517, "cells": 6}, "refractive_index": {"mean": 2.201, "standard_error": 0.014, "cells": 4}, "static_dielectric_constant": {"mean": 26.464, "standard_error": 1.643, "cells": 4}, "tauc_gap_ev": {"mean": 4.413, "standard_error": 0.086, "cells": 4}, "mean_coordination": {"mean": 6.495, "standard_error": 0.089, "cells": 6}, "mean_bond_length_angstrom": {"mean": 2.189, "standard_error": 0.007, "cells": 6}, "formation_energy_ev_per_atom": {"mean": -3.614, "standard_error": 0.008, "cells": 6}, "reuss_lower_bound_on_youngs_modulus_gpa": 113.268, "neighbours": {"La": {"O": {"number": 8.045, "median_distance_angstrom": 2.531}}, "O": {"La": {"number": 0.898, "median_distance_angstrom": 2.531}, "Ti": {"number": 0.81, "median_distance_angstrom": 1.934}, "Zr": {"number": 1.721, "median_distance_angstrom": 2.131}}, "Ti": {"O": {"number": 5.5, "median_distance_angstrom": 1.934}}, "Zr": {"O": {"number": 6.396, "median_distance_angstrom": 2.131}}}, "spectrum": {"note": "Near and below the gap it includes the defect states that so fast a quench leaves.", "photon_energy_ev": [3.4, 3.9, 4.4, 4.9, 5.4, 5.9, 6.4, 6.9, 7.4], "epsilon_2": [0.0, 0.0, 0.024, 0.438, 1.531, 2.899, 3.724, 4.659, 5.374]}, "notes_on_the_results": {"remarks": ["HSE06's highest filled and lowest empty levels at Γ, which may be a defect's, lie 4.30, 4.74, 4.42, 4.19 eV apart in the cells. It puts the six levels on each side of the gap 1.20 eV further apart, on average, than r²SCAN does.", "Tauc's line is fitted to the cells' mean r²SCAN spectrum of independent electrons, raised by that much, where α is 30,000 to 200,000 cm⁻¹. α first reaches 10,000 cm⁻¹ at 4.60 eV and 100,000 cm⁻¹ at 5.20 eV.", "The cells' own indices are 2.239, 2.170, 2.193, 2.201, and those cells' mean density is 5.309 g/cm³."]}, "run_times": ["melt and quench on the learned potential PET-MAD-S 1.6 (with VASP's single points, to correct its pressure), 6 runs (98 to 104 atoms): 9,499 to 21,138 s each on 4 vCPUs (AMD EPYC).", "r²SCAN+rVV10 relaxation in VASP, 6 runs (98 to 104 atoms): 592 to 2,734 s each on 16 vCPUs (AMD EPYC, Intel Xeon).", "r²SCAN response to a field in VASP, 4 runs (98 to 104 atoms): 2,770 to 6,622 s each on 16 vCPUs (AMD EPYC).", "r²SCAN+rVV10 force constants in VASP, 4 runs (98 to 104 atoms): 723 to 1,391 s each on 16 vCPUs (AMD EPYC, Intel Xeon).", "r²SCAN+rVV10 elastic constants in VASP, 6 runs (98 to 104 atoms): 1,181 to 2,900 s each on 16 vCPUs (AMD EPYC).", "HSE06 levels in VASP, 4 runs (98 to 104 atoms): 234 to 763 s each on 16 vCPUs (AMD EPYC, Intel Xeon).", "r²SCAN optical spectrum in VASP, 4 runs (98 to 104 atoms): 1,167 to 1,685 s each on 16 vCPUs (AMD EPYC)."]}